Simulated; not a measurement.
{"formula": "TiNb5Co6", "space_group": "Immm", "property": "Bader charges", "method": {"name": "r²SCAN, with Bader's analysis of the density", "program": "our DFT code", "known_error": "In our tests on over 100 crystals, our DFT code's and VASP's mean charges of an element differed by 0.01 e in the median, and by about 0.3 e at most, in perchlorates, where our DFT code's match a calculation with all the electrons."}, "notes": ["A Bader charge is not an oxidation state: in a salt it's usually smaller, and in an alloy it also counts how the atoms share the space.", "Our own script averages the atoms' charges, and gives any maximum of the density on a bond between two like atoms of a non-metal or metalloid to those atoms.", "Electrons between the atoms, as in an electride, count as an atom's unless the density has a maximum there.", "The remaining notes are on the crystal's structure and ground state.", "r²SCAN puts the magnetic metals Cr, Fe and Co too low in energy beside many of their compounds, so one that has been made can seem unstable, most of all where that element is among its competing phases.", "r²SCAN can give a metal moments that are too large, or that the real one lacks, and can choose the wrong order."], "structure": {"cell": {"a": 4.339, "b": 6.136, "c": 13.005}, "sites": [["Ti", "2a", 0, 0, 0], ["Nb", "2d", 0.5, 0, 0.5], ["Nb", "4i", 0, 0, 0.3341], ["Nb", "4j", 0.5, 0, 0.1678], ["Co", "4h", 0, 0.2574, 0.5], ["Co", "8l", 0, 0.2464, 0.1647]], "relaxed_in": "r²SCAN", "starting_structure": "a calculated one from the Alexandria database"}, "values": {"mean_charges_e": {"Ti": 1.34, "Nb": 0.81, "Co": -0.9}, "mean_basin_volumes_Å3": {"Ti": 10.0, "Nb": 14.7, "Co": 14.9}}, "ground_state": {"method": "r²SCAN", "program": "our DFT code", "energy_above_hull_meV_per_atom": 4, "magnetic_order": "ferromagnetic"}, "run_times": {"this_property": ["Our DFT code, r²SCAN single point with Bader charges (12 atoms, 540 k-points, spin-polarised): 69 s on 16 vCPUs (Intel Xeon)."]}}